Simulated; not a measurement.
{"formula": "CsReCl6", "space_group": "R-3", "property": "electric field gradients and quadrupole couplings", "method": {"name": "r²SCAN+rVV10", "program": "dft", "known_error": "In our tests on 74 crystals, none a known magnet or with a U, 83 quadrupole couplings lay typically 10% from the measured ones, but small ones can be far off, and in four salts with nearly degenerate d orbitals Fe's Mössbauer splittings were mostly 1.6 to 3 times too large."}, "notes": ["The gradients are for atoms at rest. Vzz is the tensor's principal value of largest size. A coupling is the size of eQVzz/h, for the isotope's tabulated quadrupole moment Q (Stone, IAEA, INDC(NDS)-0833, 2021). The gradients are calculated with harder PAW data than usual, which can change the gradients at elements other than Re by about a tenth.", "Spin–orbit coupling is left out, which can move the gradients at and beside Re. In our tests it moved some heavy elements' by next to nothing, and Bi's in Bi₂Se₃ by over half.", "The gradients are those of the magnetic state, whose order, uneven filling of the orbitals or slight distortion can give a site a gradient or an asymmetry that the structure's symmetry forbids. Where it makes a site's atoms differ, the largest is given. An NQR line leaves out the hyperfine field of that order, which would split it.", "The remaining notes are on the crystal's structure and ground state.", "Without a U, r²SCAN+rVV10 can turn an insulating oxide or halide with moments into a metal.", "The magnetic orders were compared without spin–orbit coupling, which is strong on Re, and can change which is lowest.", "r²SCAN+rVV10 can give a metal moments that are too large, or that the real one lacks, and can choose the wrong order."], "caution": "Some of these results are doubtful; see the notes after them.", "structure": {"cell": {"a": 9.246, "c": 8.751}, "sites": [["Cs", "3a", 0, 0, 0], ["Re", "3b", 0, 0, 0.5], ["Cl", "18f", 0.046, 0.2235, 0.6531]], "relaxed_in": "r²SCAN+rVV10", "starting_structure": "a calculated one, made by putting other elements into a structure from the Materials Project or the Crystallography Open Database and relaxing it with the learned potential PET-OMat"}, "values": {"sites": {"Cs": {"Vzz_1e21_V_per_m2": -1.67, "asymmetry": 0.0, "isotope": "133Cs", "quadrupole_coupling_size_MHz": 0.139, "highest_NQR_line_MHz": 0.03}, "Re": {"Vzz_1e21_V_per_m2": -10.9, "asymmetry": 0.0, "Vzz_axis": "along c", "isotope": "187Re", "quadrupole_coupling_size_MHz": 513, "highest_NQR_line_MHz": 154}, "Cl": {"Vzz_1e21_V_per_m2": 14.0, "asymmetry": 0.19, "isotope": "35Cl", "quadrupole_coupling_size_MHz": 27.7, "highest_NQR_line_MHz": 13.9}}}, "ground_state": {"method": "r²SCAN+rVV10", "program": "dft", "energy_above_hull_meV_per_atom": 6, "magnetic_order": "ferromagnetic"}, "notes_on_the_results": {"notes": ["By Löwdin's projections, Re's d orbitals hold 5.21 electrons, and dxy + dx²−y² − (dxz + dyz)/2 − dz² is −0.14, with z along the axis of Vzz. These counts move charge from anions to cations, so they compare only between sites with like neighbours, and to about 0.03 electron. A positive imbalance makes Vzz more positive, but uneven p orbitals, which aren't counted, often outweigh it.", "At Cs and Cl, a coarser mesh of k-points may change the gradient by up to a quarter, or by 0.04 × 10²¹ V/m² where it is small.", "The remaining notes are on the crystal's structure and ground state.", "The Re ions lie on a symmetry axis and, by a rough count from the net moment, may have their d level partly filled. Uniform strains that split it led to no clearly lower state, but no run started from a Jahn–Teller distortion that alternates from ion to ion. So r²SCAN+rVV10 could have missed a gap that needs such a distortion, or an order of the orbitals or charges.", "Spin–orbit coupling takes the ground state's density of states at the Fermi level from 0.48 to 0.35 per eV per atom."]}, "run_times": {"this_property": ["r²SCAN+rVV10 single point with electric field gradients, 2 runs (8 atoms, spin-polarised, 800 eV cutoff): 2.4 min (1,024 k-points) and 5.3 min (2,250 k-points) on 16 vCPUs (Intel Xeon).", "r²SCAN+rVV10 single point (8 atoms, 8×8×8 k-mesh, spin-polarised): 34 s on 16 vCPUs (Intel Xeon).", "Together these used 2.2 vCPU-hours."]}}